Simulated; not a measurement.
{"formula": "Zr2Pd2Ag2InAl", "space_group": "P-4m2", "property": "electric field gradients and quadrupole couplings", "method": {"name": "r²SCAN", "program": "our DFT code", "known_error": "In our tests on 74 crystals, 83 quadrupole couplings of various elements lay typically 10% from the measured ones, and within 25% four times in five, though small ones can be far off."}, "notes": ["The gradients are for atoms at rest. Vzz is the tensor's principal value of largest size. A coupling is the size of eQVzz/h, for the isotope's tabulated quadrupole moment Q (Stone, IAEA, INDC(NDS)-0833, 2021). A site's number counts its element's sites in the structure's order.", "Spin–orbit coupling is left out, which can move the gradients at and beside In. In our tests it moved some heavy elements' by next to nothing, and Bi's in Bi₂Se₃ by over half.", "The gradient at Pd is what is left of large parts that cancel. In our repeats of gradients over 0.3 × 10²¹ V/m² that passed our other checks, our DFT code's and VASP's sizes differed by over a quarter at 3 of 36 sites of Pd and 12 of 55 of Pt."], "caution": "Some of these results are doubtful; see the notes after them.", "values": {"sites": {"Zr1": {"Vzz_1e21_V_per_m2": -1.19, "asymmetry": 0.0, "isotope": "91Zr", "quadrupole_coupling_size_MHz": 5.07, "highest_NQR_line_MHz": 1.52}, "Zr2": {"Vzz_1e21_V_per_m2": 3.02, "asymmetry": 0.0, "isotope": "91Zr", "quadrupole_coupling_size_MHz": 12.8, "highest_NQR_line_MHz": 3.85}, "Pd": {"Vzz_1e21_V_per_m2": 2.85, "asymmetry": 0.73, "isotope": "105Pd", "quadrupole_coupling_size_MHz": 45.5, "highest_NQR_line_MHz": 12.6}, "Ag": {"Vzz_1e21_V_per_m2": 1.35, "asymmetry": 0.84}, "In": {"Vzz_1e21_V_per_m2": 1.66, "asymmetry": 0.0, "isotope": "115In", "quadrupole_coupling_size_MHz": 31.0, "highest_NQR_line_MHz": 5.16}, "Al": {"Vzz_1e21_V_per_m2": 0.32, "asymmetry": 0.0, "Vzz_axis": "along c", "isotope": "27Al", "quadrupole_coupling_size_MHz": 1.12, "highest_NQR_line_MHz": 0.337}}}, "structure": {"cell": {"a": 4.618, "c": 6.691}, "sites": [["Zr", "1a", 0, 0, 0], ["Zr", "1c", 0.5, 0.5, 0.5], ["Pd", "2g", 0, 0.5, 0.2681], ["Ag", "2g", 0, 0.5, 0.7396], ["In", "1b", 0.5, 0.5, 0], ["Al", "1d", 0, 0, 0.5]], "relaxed_in": "r²SCAN", "starting_structure": "a calculated one from the Open Quantum Materials Database"}, "ground_state": {"method": "r²SCAN", "program": "our DFT code", "energy_above_hull_meV_per_atom": 58, "magnetic_order": "none"}, "notes_on_the_results": {"notes": ["By Löwdin's projections, Al's p orbital along the axis of Vzz holds 0.90 electrons, and the two across it 0.91 each on average. These counts move charge from anions to cations, so they compare only between sites with like neighbours, and to about 0.03 electron. In our tests an imbalance of under 0.2 electron followed the gradient poorly.", "At Zr1, Zr2, Pd, Ag and In, a coarser mesh of k-points may change the gradient by up to a quarter, or by 0.04 × 10²¹ V/m² where it is small.", "Where the asymmetry is near 1, Vzz's sign and axis say little."]}, "run_times": {"this_property": ["Our DFT code, r²SCAN single point with electric field gradients (8 atoms, 2,700 k-points): 26 s on 16 vCPUs (AMD EPYC).", "Our DFT code, r²SCAN single point with electric field gradients (8 atoms, 1,280 k-points): 45 s on 4 vCPUs (AMD EPYC).", "Our DFT code, r²SCAN single point (8 atoms, 640 k-points): 34 s on 4 vCPUs (AMD EPYC).", "Together these used 12 vCPU-minutes."]}}